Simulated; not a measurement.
{"formula": "Hf2MoRu", "space_group": "P4/mmm", "property": "electric field gradients and quadrupole couplings", "method": {"name": "r²SCAN", "program": "dft", "known_error": "In our tests on 74 crystals, 83 quadrupole couplings of various elements lay typically 10% from the measured ones, and within 25% four times in five, though small ones can be far off."}, "notes": ["The gradients are for atoms at rest. Vzz is the tensor's principal value of largest size. A coupling is the size of eQVzz/h, for the isotope's tabulated quadrupole moment Q (Stone, IAEA, INDC(NDS)-0833, 2021).", "Spin–orbit coupling is left out, which can move the gradients at and beside Hf. In our tests it moved some heavy elements' by next to nothing, and Bi's in Bi₂Se₃ by over half."], "caution": "Some of these results are doubtful; see the notes after them.", "values": {"sites": {"Hf": {"Vzz_1e21_V_per_m2": -4.19, "asymmetry": 0.84, "Vzz_axis": "at right angles to c", "isotope": "177Hf", "quadrupole_coupling_size_MHz": 341, "highest_NQR_line_MHz": 67.6}, "Mo": {"Vzz_1e21_V_per_m2": -2.55, "asymmetry": 0.0, "isotope": "95Mo", "quadrupole_coupling_size_MHz": 1.36, "highest_NQR_line_MHz": 0.408}, "Ru": {"Vzz_1e21_V_per_m2": 3.58, "asymmetry": 0.0, "isotope": "101Ru", "quadrupole_coupling_size_MHz": 39.8, "highest_NQR_line_MHz": 11.9}}}, "structure": {"cell": {"a": 4.633, "c": 3.245}, "sites": [["Hf", "2e", 0, 0.5, 0.5], ["Mo", "1a", 0, 0, 0], ["Ru", "1c", 0.5, 0.5, 0]], "relaxed_in": "r²SCAN", "starting_structure": "a calculated one from the Alexandria database"}, "ground_state": {"method": "r²SCAN", "program": "dft", "energy_above_hull_meV_per_atom": 102, "magnetic_order": "none"}, "notes_on_the_results": {"notes": ["At Mo and Ru, a coarser mesh of k-points may change the gradient by up to a quarter, or by 0.04 × 10²¹ V/m² where it is small.", "Where the asymmetry is near 1, Vzz's sign and axis say little."]}, "run_times": {"this_property": ["r²SCAN single point with electric field gradients (4 atoms, 13,872 k-points): 26 s on 16 vCPUs (Intel Xeon).", "r²SCAN single point with electric field gradients (4 atoms, 5,508 k-points): 50 s on 4 vCPUs (Intel Xeon).", "Together these used 10 vCPU-minutes."]}}